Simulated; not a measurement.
{"formula": "Ag7CuF12", "space_group": "P-1", "property": "electric field gradients and quadrupole couplings", "method": {"name": "r²SCAN+U (U = 3 eV on Cu)", "program": "dft", "known_error": "In our tests on 74 crystals, none a known magnet or with a U, 83 quadrupole couplings lay typically 10% from the measured ones, but small ones can be far off, and in four salts with nearly degenerate d orbitals Fe's Mössbauer splittings were mostly 1.6 to 3 times too large."}, "notes": ["The gradients are for atoms at rest. Vzz is the tensor's principal value of largest size. A coupling is the size of eQVzz/h, for the isotope's tabulated quadrupole moment Q (Stone, IAEA, INDC(NDS)-0833, 2021). A site's number counts its element's sites in the structure's order.", "The gradients are those of the magnetic state, whose order, uneven filling of the orbitals or slight distortion can give a site a gradient or an asymmetry that the structure's symmetry forbids. Where it makes a site's atoms differ, the largest is given. An NQR line leaves out the hyperfine field of that order, which would split it.", "The remaining notes are on the crystal's structure and ground state.", "r²SCAN+U can choose the wrong magnetic order, or give one to a crystal that really has none.", "Where Cu is beyond divalent, the gap and the moments can be false: r²SCAN with a U gave both to LaCuO₃, whose films are paramagnetic metals (Wang et al., arXiv:2504.07369, 2025).", "With a U, an order of the d orbitals can distort a crystal far more than it really does."], "caution": "Some of these results are doubtful; see the notes after them.", "values": {"sites": {"Ag1": {"Vzz_1e21_V_per_m2": -7.99, "asymmetry": 0.49}, "Ag2": {"Vzz_1e21_V_per_m2": 4.66, "asymmetry": 0.67}, "Ag3": {"Vzz_1e21_V_per_m2": -8.17, "asymmetry": 0.27}, "Ag4": {"Vzz_1e21_V_per_m2": 5.46, "asymmetry": 0.43}, "Cu": {"Vzz_1e21_V_per_m2": -19.9, "asymmetry": 0.23, "Vzz_axis": "at 89° to its shortest bond (to F)", "isotope": "63Cu", "quadrupole_coupling_size_MHz": 106, "highest_NQR_line_MHz": 53.3}, "F1": {"Vzz_1e21_V_per_m2": 8.51, "asymmetry": 0.59}, "F2": {"Vzz_1e21_V_per_m2": 8.16, "asymmetry": 0.11}, "F3": {"Vzz_1e21_V_per_m2": 6.85, "asymmetry": 0.53}, "F4": {"Vzz_1e21_V_per_m2": 8.39, "asymmetry": 0.95}, "F5": {"Vzz_1e21_V_per_m2": 10.1, "asymmetry": 0.19}, "F6": {"Vzz_1e21_V_per_m2": 14.7, "asymmetry": 0.54}}}, "structure": {"cell": {"a": 6.325, "b": 6.643, "c": 7.226, "alpha": 80.1, "beta": 80.74, "gamma": 72.13}, "sites": [["Ag", "1a", 0, 0, 0], ["Ag", "2i", 0.0078, 0.241, 0.5035], ["Ag", "2i", 0.4786, 0.2862, 0.7039], ["Ag", "2i", 0.4906, 0.2144, 0.2281], ["Cu", "1c", 0, 0.5, 0], ["F", "2i", 0.0866, 0.2348, 0.8001], ["F", "2i", 0.1059, 0.268, 0.1844], ["F", "2i", 0.2979, 0.4522, 0.4693], ["F", "2i", 0.3017, 0.5086, 0.9032], ["F", "2i", 0.3076, 0.9254, 0.4868], ["F", "2i", 0.3316, 0.8756, 0.0695]], "relaxed_in": "r²SCAN+U (U = 3 eV on Cu)", "starting_structure": "a calculated one from the Alexandria database"}, "ground_state": {"method": "r²SCAN+U", "program": "dft", "energy_above_hull_meV_per_atom": 26, "magnetic_order": "ferrimagnetic", "kind_of_order_is_decided_in_this_method": false}, "notes_on_the_results": {"notes": ["By Löwdin's projections, Cu's d orbitals hold 9.17 electrons, and dxy + dx²−y² − (dxz + dyz)/2 − dz² is −0.74, with z along the axis of Vzz. These counts move charge from anions to cations, so they compare only between sites with like neighbours, and to about 0.03 electron. A positive imbalance makes Vzz more positive, but uneven p orbitals, which aren't counted, often outweigh it.", "Where the asymmetry is near 1, Vzz's sign and axis say little.", "The remaining notes are on the crystal's structure and ground state.", "The crystal's relaxation moved far from the starting structure.", "The crystal's relaxation began in space group R-3 with 20 atoms in the primitive cell, and didn't keep that symmetry.", "The magnetic order is undecided, since the lowest states are too close to rank with confidence.", "The electrons with a U may settle in several states, and this is the lowest that a search found in this cell.", "The crystal has moments on Ag, which has no U, and in our tests on such compounds so narrow a gap in r²SCAN+U was typically a seventh of HSE06's."]}, "run_times": {"this_property": ["r²SCAN+U single point with electric field gradients (20 atoms, 168 k-points, spin-polarised): 64 s on 16 vCPUs (AMD EPYC).", "r²SCAN+U single point (20 atoms, 168 k-points, spin-polarised): 84 s on 16 vCPUs (AMD EPYC).", "Together these used 39 vCPU-minutes."]}}